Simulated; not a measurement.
{"formula": "ZnAl5", "space_group": "P4/mmm", "property": "electric field gradients and quadrupole couplings", "method": {"name": "r²SCAN", "program": "dft", "known_error": "In our tests on 74 crystals, 83 quadrupole couplings of various elements lay typically 10% from the measured ones, and within 25% four times in five, though small ones can be far off."}, "notes": ["The gradients are for atoms at rest. Vzz is the tensor's principal value of largest size. A coupling is the size of eQVzz/h, for the isotope's tabulated quadrupole moment Q (Stone, IAEA, INDC(NDS)-0833, 2021). A site's number counts its element's sites in the structure's order."], "caution": "Some of these results are doubtful; see the notes after them.", "structure": {"cell": {"a": 2.813, "c": 11.905}, "sites": [["Zn", "1a", 0, 0, 0], ["Al", "1d", 0.5, 0.5, 0.5], ["Al", "2g", 0, 0, 0.3317], ["Al", "2h", 0.5, 0.5, 0.1622]], "relaxed_in": "r²SCAN", "starting_structure": "a calculated one from the Alexandria database"}, "values": {"sites": {"Zn": {"Vzz_1e21_V_per_m2": -1.09, "asymmetry": 0.0, "isotope": "67Zn", "quadrupole_coupling_size_MHz": 3.21, "highest_NQR_line_MHz": 0.962}, "Al1": {"Vzz_1e21_V_per_m2": -0.16, "asymmetry": 0.0, "Vzz_axis": "along c", "isotope": "27Al", "quadrupole_coupling_size_MHz": 0.563, "highest_NQR_line_MHz": 0.169}, "Al2": {"Vzz_1e21_V_per_m2": 0.11, "asymmetry": 0.0, "Vzz_axis": "along c", "isotope": "27Al", "quadrupole_coupling_size_MHz": 0.377, "highest_NQR_line_MHz": 0.113}, "Al3": {"Vzz_1e21_V_per_m2": 0.35, "asymmetry": 0.0, "Vzz_axis": "along c", "isotope": "27Al", "quadrupole_coupling_size_MHz": 1.25, "highest_NQR_line_MHz": 0.376}}}, "ground_state": {"method": "r²SCAN", "program": "dft", "energy_above_hull_meV_per_atom": 14, "magnetic_order": "none"}, "notes_on_the_results": {"notes": ["At Al1, a coarser mesh of k-points changes the gradient by 10%.", "At Al2, a coarser mesh of k-points changes the gradient by 17%.", "At Al3, a coarser mesh of k-points changes the gradient by 14%.", "By Löwdin's projections, Al1's p orbital along the axis of Vzz holds 0.69 electrons, and the two across it 0.69 each on average; Al2's p orbital along the axis of Vzz holds 0.68 electrons, and the two across it 0.69 each on average; Al3's p orbital along the axis of Vzz holds 0.86 electrons, and the two across it 0.77 each on average. These counts move charge from anions to cations, so they compare only between sites with like neighbours, and to about 0.03 electron. In our tests an imbalance of under 0.2 electron followed the gradient poorly.", "At Zn, a coarser mesh of k-points may change the gradient by up to a quarter, or by 0.04 × 10²¹ V/m² where it is small."]}, "run_times": {"this_property": ["r²SCAN single point with electric field gradients (6 atoms, 4,232 k-points): 7 s on 16 vCPUs (AMD EPYC).", "r²SCAN single point with electric field gradients (6 atoms, 2,048 k-points): 8 s on 4 vCPUs (AMD EPYC).", "r²SCAN single point (6 atoms, 864 k-points): 6 s on 4 vCPUs (AMD EPYC).", "Together these used 2.8 vCPU-minutes."]}}